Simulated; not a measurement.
{"material": "amorphous Zn₇₄In₁₃W₁₃ oxide", "nominal_atomic_percent": {"In": 5.59, "O": 56.99, "W": 5.59, "Zn": 31.83}, "how_its_cells_were_made": "The learned potential PET-MAD-S 1.6 cooled 6 melts of about 100 atoms (starting temperature 2200 to 2500 K) at 49 to 56 K/ps, with its pressure corrected to DFT's, to 45% of their starting temperature, and then to 300 K in a few ps. VASP, in r²SCAN+rVV10 without spin, then relaxed each glass's atoms and volume at 0 K. Springs kept the hot anions from pairing. So fast a quench leaves more disorder than a real glass has, and the composition may really crystallise or unmix.", "cell": "Number 4 of 6. One cell's values scatter about the glass's.", "atoms_in_the_cell": {"In": 6, "O": 55, "W": 5, "Zn": 31}, "structure": {"method": "A learned potential's quench, last relaxed in r²SCAN+rVV10 by our DFT code.", "cubic_cell_side_angstrom": 10.732, "positions_angstrom": {"In": [[4.14, 8.26, 0.81], [6.62, 10.46, 0.59], [4.08, 4.25, 7.99], [2.54, 1.74, 6.76], [10.04, 10.68, 7.16], [8.17, 0.3, 3.96]], "O": [[7.82, 7.71, 5.61], [6.24, 10.64, 4.68], [1.78, 5.73, 4.96], [1.92, 0.05, 2.81], [0.41, 7.95, 3.39], [10.73, 5.85, 7.8], [0.01, 9.61, 8.79], [1.1, 0.28, 6.22], [7.05, 5.26, 3.04], [2.25, 8.33, 7.81], [2.15, 4.05, 2.05], [5.01, 8.16, 9.63], [5.94, 7.17, 1.34], [10.38, 8.51, 6.01], [4.88, 10.05, 1.71], [7.33, 3.25, 5.08], [9.89, 3.54, 5.59], [7.91, 9.09, 10.63], [4.95, 4.66, 1.36], [5.47, 8.91, 6.93], [9.39, 3.91, 2.24], [8.24, 4.2, 7.72], [3.16, 8.2, 4.93], [7.21, 0.95, 2.17], [10.0, 1.04, 0.31], [1.85, 2.56, 4.84], [2.93, 5.59, 9.63], [9.83, 1.28, 3.12], [9.07, 6.93, 1.95], [3.74, 0.17, 5.59], [8.71, 9.06, 3.63], [9.09, 1.06, 5.66], [7.55, 7.09, 8.33], [6.95, 1.75, 7.16], [1.07, 6.37, 1.29], [3.24, 0.39, 8.4], [5.23, 3.23, 9.34], [9.56, 1.92, 7.98], [4.47, 2.81, 6.4], [7.74, 2.69, 10.57], [10.63, 9.29, 1.14], [10.06, 7.2, 10.04], [5.75, 0.42, 9.59], [2.5, 9.27, 0.12], [2.19, 3.35, 8.03], [7.6, 5.56, 10.42], [10.51, 4.23, 10.2], [5.61, 7.49, 4.0], [9.55, 6.04, 4.64], [4.48, 2.24, 3.45], [8.14, 9.76, 7.56], [3.24, 1.81, 0.56], [4.4, 5.07, 4.09], [3.54, 6.82, 2.22], [4.49, 6.07, 7.2]], "W": [[10.46, 7.51, 1.02], [8.42, 2.8, 6.65], [5.48, 6.15, 2.84], [9.72, 7.85, 4.48], [7.2, 8.33, 7.12]], "Zn": [[0.39, 4.21, 1.35], [8.66, 4.36, 4.03], [2.17, 7.22, 3.54], [4.05, 1.66, 9.65], [4.73, 9.82, 8.58], [9.1, 5.47, 9.07], [5.37, 3.47, 4.77], [6.79, 1.98, 9.07], [0.06, 1.87, 4.68], [8.28, 5.22, 1.4], [0.21, 5.21, 5.99], [2.99, 5.42, 0.83], [2.4, 4.19, 3.96], [3.9, 3.06, 1.77], [2.89, 1.09, 4.01], [4.88, 9.16, 4.89], [0.38, 7.71, 8.09], [1.23, 4.73, 8.99], [6.94, 7.41, 10.29], [0.3, 0.36, 1.9], [5.42, 0.66, 3.03], [6.26, 4.15, 10.71], [2.93, 0.08, 1.2], [3.54, 6.4, 5.64], [1.93, 9.84, 9.13], [3.62, 7.15, 8.59], [8.72, 2.13, 1.55], [9.69, 2.53, 9.82], [9.55, 10.03, 10.27], [5.45, 1.06, 6.1], [2.29, 9.45, 6.12]]}}, "density": {"method": "The volume that VASP's r²SCAN+rVV10 gave after the learned potential's quench.", "known_error": "It was 4% from the measured density (root mean square) in 45 oxide glasses and dense films.", "g_per_cm3": 6.07}, "thermal_conductivity": {"method": "Calculated by the harmonic theory of Allen and Feldman, in r²SCAN+rVV10 without spin, by our plane-wave PAW DFT code. That relaxed the cell's atoms again at its volume, to 0.003 eV/Å, and found its force constants by perturbation theory, at 500 eV and Γ. They were interpolated to 4×4×4 wavevectors, with the long-ranged forces of the Born charges. A mode's diffusivity sums its couplings to the others by the heat flux, and we gave that sum's delta function a Gaussian's standard deviation of 0.96 meV, which is four spacings of the lower half of the modes. The modes have Bose–Einstein statistics, and the structure is frozen at every temperature. Anharmonicity, the long free paths of sound waves, any electrons' heat and a film's interfaces are left out.", "known_error": "It usually reads low, and it failed its check on films. For about 55 bulk oxide glasses at room temperature, it gave a median 0.8 of the measured value, and 0.65 to 1.1 for eight in ten. About a quarter of those were measured as diffusivities, which we multiplied by our own heat capacities. For 19 oxide and nitride films the median was 0.8 too, but that range was 0.5 to 1.6, and it predicted the changes between one laboratory's films no better than assuming none. In–Zn and In–Ga–Zn oxides read 0.45 to 0.75, and no oxide of Hf or Zr could be checked. Other temperatures are nearly unchecked, and the cold values can be much lower still, as Si₃N₄'s was at 100 K.", "at_300_k_w_per_m_k": 0.663, "along_x_y_and_z_at_300_k_w_per_m_k": [0.651, 0.665, 0.672], "by_temperature_w_per_m_k": {"100 K": 0.405, "150 K": 0.512, "200 K": 0.582, "250 K": 0.63, "300 K": 0.663, "400 K": 0.702, "500 K": 0.724, "600 K": 0.737}}, "dielectric_response": {"method": "Perturbation theory in r²SCAN+rVV10 by our DFT code, on a shifted 2×2×2 mesh, with the ions' part from the harmonic modes at Γ. One soft mode can dominate that part in a cell.", "known_error": "These weren't themselves checked against measurements. In 356 oxide cells both constants were a median 2% above those of a method in VASP, whose static constant erred by about 25% against measured oxides. That one was 1.6 to 1.8 times too high for five of nine films with much La or Zr, and only 0.4 to 0.6 of the four highest measured constants, those of Nb₂O₅, SrTa₂O₆, LaLuO₃ and a bismuth borate.", "electronic_dielectric_constant": 4.16, "static_dielectric_constant": 12.9, "mean_born_charges_e": {"In": 3.13, "O": -2.05, "W": 5.36, "Zn": 2.17}}, "run_times": ["r²SCAN+rVV10 relaxation, perturbation theory with a field and Allen–Feldman sums in our DFT code (97 atoms): 554 s on 16 vCPUs (AMD EPYC)."]}